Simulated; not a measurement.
{"material": "amorphous Hf₄₆Zr₃₆Al₁₈ oxynitride with 13% N", "family": "amorphous high-κ oxides", "design": {"base": "Hf", "second": "Zr", "second_percent": 36, "third": "Al", "third_percent": 18, "fourth": null, "fourth_percent": 0, "nitrogen": 13}, "nominal_atomic_percent": {"Al": 6.44, "Hf": 16.47, "N": 8.35, "O": 55.86, "Zr": 12.89}, "method": "The learned potential PET-MAD-S 1.6 cooled 6 melts of about 101 atoms (starting temperature 4300 to 4400 K) at 95 to 290 K/ps, with its pressure corrected to DFT's, to 45% of their starting temperature, and then to 300 K in a few ps. r²SCAN+rVV10 then relaxed each glass's atoms and volume at 0 K. Springs kept the hot anions from pairing. So fast a quench leaves more disorder than a real glass has, and the composition may really crystallise or unmix. VASP then calculated the cells in r²SCAN+rVV10 at one k-point, without spin. A cell counts as relaxed if no force is over 0.15 eV/Å. A learned potential proposes how the ions follow a strain or a field, and directions in which it slides are pinned. That can leave one cell's modulus a fifth too high. The moduli are Voigt's averages, an upper bound. Neighbours are counted within 1.32 times the cation's usual distance to its three nearest anions, and their means are over the cations. The mean bond length averages each kind of bond's median. The formation energy is from the elements' crystals and molecules, whose runs had their own cutoff and k-meshes, with no correction. The electrons' responses are plain r²SCAN's. The spectrum is of independent electrons on a finer mesh, with the empty bands raised by HSE06's shift. Tauc's line is fitted where α is 30,000 to 200,000 per cm, and no gap is given where it ends well below the cells' lowest transitions. The index is at 633 nm, from ε∞ in a finite field, with that spectrum's dispersion.", "check_against_measurements": {"summary": "Against measurements on dense films and bulk glasses of oxides and oxynitrides, this method's mean error, and its root-mean-square error in a change, were: density 1% low and 5% (45 cases); Young's modulus 18% low and 21% (29 cases); index 1% high and 3% (34 cases); dielectric constant κ 3% low and 37% (76 cases); Tauc gap 13% low and 23% (31 cases, and 1 with no value). Over amorphous materials of all sorts, they were 1% high and 2% for 50 bond lengths, and 1% high and 13% for 53 coordination numbers. No formation energy or thermal conductivity was compared.", "properties": {"density": {"bar": "met", "least_change_taken_as_resolved": "12%"}, "Young's modulus": {"bar": "missed, with an error in a change of 21% (23% among films), against a bar of 11% and 64% for predicting no change", "least_change_taken_as_resolved": "26%"}, "refractive index": {"bar": "missed, with an error in a change of 4.1% among films, against a bar of 3.5% and 19% for predicting no change", "least_change_taken_as_resolved": "7%"}, "dielectric constant κ": {"bar": "missed, with an error in a change of 37% (45% among films), against a bar of 15% and 90% for predicting no change", "least_change_taken_as_resolved": "57%"}, "Tauc gap": {"bar": "missed, with an error in a change of 23%, against a bar of 9% and 39% for predicting no change", "least_change_taken_as_resolved": "26%"}, "mean bond length": {"bar": "missed, with an error in a change of 2.7% among films, against a bar of 2% and 22% for predicting no change", "least_change_taken_as_resolved": "4%"}, "mean coordination number": {"bar": "missed, with an error in a change of 13% (15% among films), against a bar of 10% and 69% for predicting no change", "least_change_taken_as_resolved": "17%"}}}, "known_limit": "In the comparison with measurements, five of nine films with much La or Zr had a calculated κ of 1.6 to 1.8 times the measured one, though two of LaLuO₃ had a third too little. So a rise in κ that comes from adding either may not be real.", "density_g_per_cm3": {"mean": 7.183, "standard_error": 0.072, "cells": 6}, "youngs_modulus_gpa": {"mean": 155.277, "standard_error": 6.838, "cells": 6}, "refractive_index": {"mean": 2.165, "standard_error": 0.012, "cells": 4}, "static_dielectric_constant": {"mean": 20.673, "standard_error": 0.499, "cells": 4}, "tauc_gap_ev": {"mean": 4.159, "standard_error": 0.086, "cells": 4}, "mean_coordination": {"mean": 5.982, "standard_error": 0.058, "cells": 6}, "mean_bond_length_angstrom": {"mean": 2.089, "standard_error": 0.004, "cells": 6}, "formation_energy_ev_per_atom": {"mean": -3.324, "standard_error": 0.008, "cells": 6}, "reuss_lower_bound_on_youngs_modulus_gpa": 141.008, "neighbours": {"Al": {"N": {"number": 0.487, "median_distance_angstrom": 1.898}, "O": {"number": 4.205, "median_distance_angstrom": 1.825}}, "Hf": {"N": {"number": 1.07, "median_distance_angstrom": 2.115}, "O": {"number": 5.14, "median_distance_angstrom": 2.112}}, "N": {"Al": {"number": 0.373, "median_distance_angstrom": 1.898}, "Hf": {"number": 2.098, "median_distance_angstrom": 2.115}, "Zr": {"number": 1.333, "median_distance_angstrom": 2.166}}, "O": {"Al": {"number": 0.485, "median_distance_angstrom": 1.825}, "Hf": {"number": 1.521, "median_distance_angstrom": 2.112}, "Zr": {"number": 1.26, "median_distance_angstrom": 2.153}}, "Zr": {"N": {"number": 0.872, "median_distance_angstrom": 2.166}, "O": {"number": 5.462, "median_distance_angstrom": 2.153}}}, "spectrum": {"note": "Near and below the gap it includes the defect states that so fast a quench leaves.", "photon_energy_ev": [3.2, 3.7, 4.2, 4.7, 5.2, 5.7, 6.2, 6.7, 7.2], "epsilon_2": [0.0, 0.0, 0.059, 0.364, 1.141, 2.113, 3.182, 4.149, 4.8]}, "notes_on_the_results": {"remarks": ["1 of the 6 melts showed Bragg peaks at first, and ended amorphous only when cooled again, faster.", "HSE06's highest filled and lowest empty levels at Γ, which may be a defect's, lie 4.48, 4.11, 4.21, 3.90 eV apart in the cells. It puts the six levels on each side of the gap 0.96 eV further apart, on average, than r²SCAN does.", "Tauc's line is fitted to the cells' mean r²SCAN spectrum of independent electrons, raised by that much, where α is 30,000 to 200,000 cm⁻¹. α first reaches 10,000 cm⁻¹ at 4.40 eV and 100,000 cm⁻¹ at 5.15 eV.", "The cells' own indices are 2.131, 2.164, 2.186, 2.179, and those cells' mean density is 7.106 g/cm³."]}, "run_times": ["melt and quench on the learned potential PET-MAD-S 1.6 (with VASP's single points, to correct its pressure), 6 runs (98 to 103 atoms): 7,295 to 9,709 s each on 4 vCPUs (AMD EPYC).", "r²SCAN+rVV10 relaxation in VASP, 6 runs (98 to 103 atoms): 316 to 847 s each on 16 vCPUs (AMD EPYC, Intel Xeon).", "r²SCAN response to a field in VASP, 4 runs (98 to 103 atoms): 1,015 to 2,527 s each on 16 vCPUs (AMD EPYC, Intel Xeon).", "r²SCAN+rVV10 force constants in VASP, 4 runs (98 to 103 atoms): 490 to 752 s each on 16 vCPUs (AMD EPYC, Intel Xeon).", "r²SCAN+rVV10 elastic constants in VASP, 6 runs (98 to 103 atoms): 912 to 1,348 s each on 16 vCPUs (AMD EPYC).", "HSE06 levels in VASP, 4 runs (98 to 103 atoms): 199 to 376 s each on 16 vCPUs (AMD EPYC, Intel Xeon).", "r²SCAN optical spectrum in VASP, 4 runs (98 to 103 atoms): 520 to 826 s each on 16 vCPUs (AMD EPYC)."]}